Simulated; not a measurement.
{"formula": "Al2SbAs", "space_group": "P-4m2", "property": "point defect", "of": {"defect": "C on Sb's site"}, "method": {"name": "HSE06 supercell at one k-point, with the atoms relaxed from where r²SCAN+rVV10 left them after a search in PBEsol, and corrected for its size, with r²SCAN+rVV10's changes of energy in a larger supercell of 96 atoms", "program": "VASP 6.6.1, with our DFT code for the band gap and the permittivities, and pydefect 0.10.1 for the correction", "known_error": "Only two deep acceptors' levels were checked, which were 0.06 and 0.13 eV deeper than measured; those tests had no larger supercell and no relaxation in the hybrid."}, "notes": ["Charges from +1 to −1 were calculated, in a supercell of 48 atoms whose images lie 11.1 Å apart. There, at one mean-value k-point, away from Γ, VASP relaxed ten defect structures with PBEsol, and then, with r²SCAN+rVV10, the best at each charge that the defect held. A relaxation stops, often at its first step in the second functional, once it is predicted to gain under 4 meV more in the first or 8 meV in the second, and that gain is counted. One that runs out of steps may have up to 50 meV left. The size correction (after Kumagai and Oba) uses a static permittivity of 11.0 to 11.2 by axis.", "Only the nearest neighbours are listed, so longer bonds may be left out.", "A shallow level's depth isn't the hybrid's own, since the model takes its mass and permittivity from the study in r²SCAN.", "The remaining notes are on the crystal's structure and ground state.", "Without spin–orbit coupling, a narrow gap in r²SCAN+rVV10 of a compound of Sb, Te, Hg or Tl can be too wide as well as too narrow.", "With spin–orbit coupling a gap in r²SCAN+rVV10 is usually too narrow, so it needn't be nearer the real one than the gap without."], "values": {"host_band_gap_eV": 1.39, "stable_charges": [0, -1], "transition_levels": [{"charges": "0/-1", "above_valence_band_eV": 0.05, "below_conduction_band_eV": 1.34, "kind": "shallow acceptor"}]}, "structure": {"cell": {"a": 4.177, "c": 5.92}, "sites": [["Al", "2g", 0, 0.5, 0.2692], ["Sb", "1a", 0, 0, 0], ["As", "1c", 0.5, 0.5, 0.5]], "relaxed_in": "r²SCAN+rVV10", "starting_structure": "an ordered model of a disordered alloy, made by putting other elements into a structure from the Materials Project or the Crystallography Open Database and relaxing it with the learned potential PET-OMat"}, "ground_state": {"method": "r²SCAN+rVV10", "program": "our DFT code", "energy_above_hull_meV_per_atom": 37, "magnetic_order": "none"}, "repeats": [{"of": "the study of a defect in HSE06", "report": ["Our DFT code repeated one HSE06 run for each charge that counts, on the structure that was picked from VASP's runs, with its own PAW files. Counting from the valence-band top, it has (0/−1) shallow, about 0.049 eV from the valence-band top by a hydrogen-like model (shallow, about 0.049 eV from the valence-band top by a hydrogen-like model). VASP's values are in brackets. Any hydrogen-like estimate comes from our DFT code's own mass. The relaxations, the gap, the step from the supercell's k-point to the true valence-band top and the permittivity weren't repeated. Our DFT code's orbitals weren't examined, so VASP's runs decide which states count. The larger supercell wasn't repeated, so our DFT code's energies are the first one's, with the changes that VASP found in the larger. A shallow level is a hydrogen-like estimate, and the search for a deeper state wasn't repeated.", "VASP finds no donor level, and the states that our DFT code repeated give none."], "run_times": {"this_calculation": ["Our DFT code, HSE06 single point, 4 runs (48 atoms, 1 k-point): from 41 s (charged cell) to 92 s (spin-polarised) on 16 vCPUs (AMD EPYC), summing to 3.7 min.", "pydefect, finite-size charge corrections, 2 runs: 2 s each on 4 vCPUs (AMD EPYC).", "Our DFT code, r²SCAN+rVV10 single point with band energies (4 atoms, 245 k-points, bands at 26 k-points): 8 s on 4 vCPUs (AMD EPYC).", "Together these used 61 vCPU-minutes."]}}], "notes_on_the_results": {"notes": ["VASP then relaxed the perfect cell and three of the defect's structures in HSE06, on the same lattice but without dispersion forces. The perfect cell's atoms moved by up to 0.02 Å, which gained 0.01 eV, and the defect's structures were given the same moves beforehand. The valence-band top is the perfect cell's highest level, moved by r²SCAN's step from its k-point to the true top. The gap of 1.39 eV is HSE06's by our DFT code on r²SCAN's structure, plus the 0.06 eV by which relaxing widened it at the cell's k-point. These values leave out spin–orbit coupling, which narrows the ground state's gap by 0.17 eV.", "With r²SCAN+rVV10, VASP also relaxed the states that are stable or nearly so in a larger supercell, of 96 atoms whose images lie 14.5 Å apart, and corrected them likewise. That changed their energies by −0.09 eV at −1. HSE06 wasn't run in that cell, and its energies at those charges are given the same changes.", "As the Fermi level rises through the gap, the defect's charge goes from 0 to −1. (0/−1) is shallow: no deeper state of its hole was found, and a hydrogen-like model with a calculated band mass of 0.44 free-electron masses binds it by roughly 0.049 eV. No positive state was found to be stable in the gap.", "Counting from the valence-band top, the study from r²SCAN+rVV10's energies, in HSE06's gap of 1.33 eV on r²SCAN's structure, has (0/−1) shallow, about 0.049 eV from the valence-band top by a hydrogen-like model.", "At a charge of −1, it has 4 Al at 2.03 Å, where Sb had 4 Al at 2.62 Å.", "The defect's own relaxation in HSE06 gained 0.02 eV at +1, 0.04 eV at 0 and 0.01 eV at −1."]}, "run_times": {"this_property": ["Our DFT code, r²SCAN single point, 2 runs (4 atoms): 5 s (96 k-points) and 9 s (392 k-points) on 4 vCPUs (AMD EPYC).", "Our DFT code, r²SCAN single point with band energies, 3 runs (4 atoms): from 5 s (96 k-points, bands at 78 k-points) to 5 s (245 k-points, bands at 4 k-points) on 4 vCPUs (AMD EPYC), summing to 15 s.", "Our DFT code, HSE06 single point with band energies (4 atoms, 245 k-points, bands at 4 k-points): 29 s on 16 vCPUs (AMD EPYC).", "Our DFT code, r²SCAN DFPT Γ-point phonons, permittivity and Born charges with their ground state (4 atoms, 216 k-points, 1,000-point k-mesh for the density and further k-points of its own for the field's response): 54 s on 4 vCPUs (AMD EPYC).", "pydefect, finite-size charge corrections, 13 runs: 2 s each on 4 vCPUs, summing to 26 s.", "Its runs, timed or not, include those on the perfect crystal, and the semilocal search for the defect's structures."]}}